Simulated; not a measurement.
{"formula": "SrAg10Al2", "space_group": "Fmmm", "property": "orbital make-up of the electronic states", "method": {"name": "r²SCAN, with Löwdin's projections of the states", "program": "our DFT code", "known_error": "In our tests on 61 crystals, our DFT code and VASP agreed within 0.05 eV on a centre and 1 point on a share nine times in ten, but another choice of orbitals often changes a share by 10 to 60% of itself, and typically moves a centre by 0.1 eV, or by 0.3 for an early metal's d and 0.7 for a metal's p."}, "notes": ["Our DFT code projects the states on free atoms' orbitals, made orthogonal by Löwdin's method, and our own script averages over energy, so counts and shares are approximate.", "A shell's centre is the mean energy of the middle 80% of its filled states, over all its element's atoms, and its marks are the means around their 10% and 90% points. Its count includes its share of the bonds, so a formally empty shell has one too.", "Energies are from the Fermi level, and states are counted down to −12 eV, or −17 for Al 3p. A shell may have gaps between its marks, so its centre is a mean and needn't be a level. Weight in a distant band can pull a mark far out, and the centre too.", "Densities of states are of both spins, and are converged to about 5%, except beside narrow peaks and in dips. Those at the Fermi level are averaged over about 0.1 eV, so beside a steep edge they take in its tail.", "The empty d shell of Sr is projected on for the shares, and not for the counts.", "The d shell of Sr is wide enough to take in part of the neighbours' states, so its weight at the Fermi level can be too high."], "caution": "Some of these results are doubtful; see the notes after them.", "values": {"filled_shells": {"Ag 4d": {"electrons_per_atom": 9.8, "centre_eV": -5.07, "lower_mark_eV": -6.3, "upper_mark_eV": -3.8}, "Al 3p": {"electrons_per_atom": 2.7, "centre_eV": -3.54, "lower_mark_eV": -7.1, "upper_mark_eV": -0.6}}, "states_at_the_fermi_level_per_eV_per_atom": 0.27, "mean_states_per_eV_per_atom_in_ranges_from_the_fermi_level": {"−1.5 to 0 eV": 0.27, "−0.3 to 0 eV": 0.27, "0 to 0.3 eV": 0.31, "0 to 1.5 eV": 0.34}, "shares_at_the_fermi_level_percent": {"Al 3p": 22, "Ag 4d": 11, "Sr 4d": 11, "the rest": 56}, "states_at_the_fermi_level_per_eV_per_atom_of_its_element": {"Sr 4d": 0.38, "Ag 4d": 0.04, "Al 3p": 0.39}}, "structure": {"cell": {"a": 5.415, "b": 13.112, "c": 13.767}, "sites": [["Sr", "4a", 0, 0, 0], ["Ag", "8e", 0.25, 0.25, 0], ["Ag", "16m", 0, 0.1098, 0.3838], ["Ag", "16m", 0, 0.1725, 0.1771], ["Al", "8d", 0.25, 0, 0.25]], "relaxed_in": "r²SCAN", "starting_structure": "a calculated one from the Alexandria database"}, "ground_state": {"method": "r²SCAN", "program": "our DFT code", "energy_above_hull_meV_per_atom": 17, "magnetic_order": "none"}, "notes_on_the_results": {"notes": ["Within 1.5 eV of the Fermi level the density of states, per eV and atom and averaged over about 0.1 eV, is highest (0.37) at +0.35 eV. Within 1.5 eV of the Fermi level it is lowest (0.25) at −1.30 eV.", "The rest of the states lies in shells that aren't named, such as most elements' outer s, or in no orbital, as between the atoms. At the Fermi level it is so large that the named shells are a poor description. Most metals' empty p shells aren't projected on, so their neighbours' counts and shares take in part of that weight."]}, "run_times": {"this_property": ["Our DFT code, r²SCAN single point with density of states, 2 runs (13 atoms, 8×8×8 k-mesh, 14×14×14 k-mesh for the density of states): 79 s each on 16 vCPUs (AMD EPYC).", "Of these, the runs added for the analysis of the shells (methods run: r²SCAN) used 21 vCPU-minutes.", "Of these, the runs added for the analysis of the Fermi level (methods run: r²SCAN) used 21 vCPU-minutes.", "A calculation may also rest on runs that weren't added for it."]}}